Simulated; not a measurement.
{"formula": "C7H9N2NaO6", "space_group": "P-1", "property": "refractive index and optical absorption", "method": {"name": "r²SCAN+rVV10 by independent particles, moved to HSE06's gap, without excitons, local fields, phonons or spin–orbit coupling", "program": "dft", "known_error": "In our tests on 54 crystals with direct gaps over 1.2 eV, it missed the refractive index measured below the gap by 3% on average, while Abbe numbers were about a quarter too high, and absorption near the edge was often only half the measured."}, "notes": ["Local fields would lower the index and the absorption most for light polarised perpendicular to its layers. In our tests on four layered semiconductors, that index less the one within the layers was 0.2 to 0.6 too high, so a large birefringence may be half the real one, and a small one many times too small or of the wrong sign.", "The onsets share the error of HSE06's gap. In our tests on 150 semiconductors to which it gave 1 to 4 eV, HSE06 missed the measured gap by 0.3 eV on average, and was up to about 1 eV too narrow in ionic ones.", "Coordinates of k are in the reciprocal axes of the conventional cell.", "The remaining notes are on the crystal's structure and ground state.", "The gap in r²SCAN+rVV10 is typically 20 to 30% too narrow, by our tests."], "values": {"refractive_index_at_long_wavelengths": 1.79, "electronic_permittivity": 3.21, "refractive_index_at_589_nm": 1.92, "refractive_index_at_589_nm_by_polarisation": {"at 11° from a": 1.61, "at 36° from c": 2.02, "at 25° from b": 2.09}, "birefringence_at_long_wavelengths": 0.402, "birefringence_at_589_nm": 0.475, "abbe_number": null, "onset_of_direct_absorption_at_1_per_μm_eV": 2.44, "onset_above_band_gap_eV": 0.27, "onset_of_direct_absorption_at_10_per_μm_eV": 2.93, "direct_absorption_at_589_nm_per_μm": 0, "efficiency_of_an_ideal_solar_cell_0.5_μm_thick_by_direct_absorption_percent": 13.8}, "structure": {"cell": {"a": 6.45, "b": 6.84, "c": 11.637, "alpha": 74.85, "beta": 85.62, "gamma": 66.86}, "sites": [["Na", "2i", 0.2262, 0.0805, 0.4406], ["C", "2i", 0.2091, 0.2002, 0.9507], ["C", "2i", 0.2291, 0.0363, 0.053], ["C", "2i", 0.2475, 0.1495, 0.8397], ["C", "2i", 0.2831, 0.8182, 0.0526], ["C", "2i", 0.3053, 0.9286, 0.8367], ["C", "2i", 0.3182, 0.7702, 0.9429], ["C", "2i", 0.3674, 0.8538, 0.7242], ["O", "2i", 0.1376, 0.2894, 0.1668], ["O", "2i", 0.163, 0.7546, 0.5199], ["O", "2i", 0.2118, 0.95, 0.2582], ["O", "2i", 0.2106, 0.4521, 0.3957], ["O", "2i", 0.3972, 0.6568, 0.7291], ["O", "2i", 0.3944, 0.985, 0.6314], ["N", "2i", 0.1903, 0.0962, 0.1665], ["N", "2i", 0.222, 0.3156, 0.7387], ["H", "2i", 0.0799, 0.535, 0.3407], ["H", "2i", 0.1628, 0.3678, 0.9557], ["H", "2i", 0.1914, 0.6388, 0.4785], ["H", "2i", 0.2659, 0.6922, 0.5892], ["H", "2i", 0.2468, 0.4468, 0.7506], ["H", "2i", 0.2988, 0.6935, 0.1345], ["H", "2i", 0.3004, 0.2579, 0.668], ["H", "2i", 0.3448, 0.435, 0.347], ["H", "2i", 0.3602, 0.6041, 0.9363]], "relaxed_in": "r²SCAN+rVV10", "starting_structure": "a measured one from the Crystallography Open Database"}, "ground_state": {"method": "r²SCAN+rVV10", "program": "dft", "energy_above_hull_meV_per_atom": 259, "magnetic_order": "none"}, "notes_on_the_results": {"notes": ["Every transition is moved up by 0.78 eV, which makes the least direct gap 2.17 eV, as in HSE06. That is also its band gap.", "The transition across r²SCAN+rVV10's least direct gap, at the zone-boundary point k = (0, 0.5, 0), is forbidden or nearly so: its Kane energy 2|p|²/m is under 0.01 eV. The first transition at that point whose mean Kane energy is 1 eV or more lies 2.14 eV higher.", "Some polarisation reaches 1 per μm at 2.20 eV, and each has done so by 3.58 eV. But they don't all reach it at once until 4.33 eV.", "Up to 9 eV, the mean ε₂, smoothed, has 7 peaks, of which the lowest in energy and the most prominent are 0.95 at 2.9 eV, 3.5 at 4.3 eV, 3.6 at 5.3 eV and 2.5 at 6.6 eV.", "The mean index rises by 0.0898 from 656 to 486 nm, for an Abbe number of 10.2, which doesn't count, since the crystal absorbs at or near those wavelengths.", "Sunlight (AM1.5G) offers 11.1 mA/cm² above the band gap of 2.17 eV, of which a film 500 nm thick on a mirror, with no reflection at its front, absorbs 8.0. With only the radiative loss of a perfect absorber with that gap, a film's efficiency would be 13.8%.", "The remaining notes are on the crystal's structure and ground state.", "Its volume ends 5% smaller than in the measured structure from which it began. The calculation leaves out thermal and zero-point expansion."]}, "run_times": {"this_property": ["HSE06 single point with band energies (50 atoms, 40 k-points, bands at 5 k-points): 43 s on 32 vCPUs (AMD EPYC).", "r²SCAN+rVV10 single point with independent-particle optics, 2 runs (50 atoms, 40 k-points): 28 s (1 k-point for the optics, 60 empty bands) and 4.8 min (115 empty bands) on 16 vCPUs (AMD EPYC).", "Together these used 1.8 vCPU-hours."]}}